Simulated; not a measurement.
{"formula": "K2Cu2ThSe4", "space_group": "C2/m", "property": "orbital make-up of the electronic states", "method": {"name": "r²SCAN+rVV10, with Löwdin's projections of the states", "program": "our DFT code", "known_error": "In our tests on 61 crystals, our DFT code and VASP agreed within 0.05 eV on a centre and 1 point on a share nine times in ten, but another choice of orbitals often changes a share by 10 to 60% of itself, and typically moves a centre by 0.1 eV, or by 0.3 for an early metal's d and 0.7 for a metal's p."}, "notes": ["Our DFT code projects the states on free atoms' orbitals, made orthogonal by Löwdin's method, and our own script averages over energy, so counts and shares are approximate.", "A shell's centre is the mean energy of the middle 80% of its filled states, over all its element's atoms, and its marks are the means around their 10% and 90% points. Its count includes its share of the bonds, so a formally empty shell has one too.", "Energies are from the valence-band top, and states are counted down to −12 eV, or −17 for K 3p, Th 6d and Se 4p. A shell may have gaps between its marks, so its centre is a mean and needn't be a level. Weight in a distant band can pull a mark far out, and the centre too.", "The shares of the highest filled and the lowest empty state are means over any states that are degenerate with them. Those within 0.3 eV can differ, since a flatter band nearby can outweigh that state.", "In reality the 5f states of Th are much changed by spin–orbit coupling and by correlation, which are left out, so their figures are only a rough guide.", "The rest of the states lies in shells that aren't named, such as most elements' outer s, or in no orbital, as between the atoms. Most metals' empty p shells aren't projected on, so their neighbours' counts and shares take in part of that weight.", "The d shell of Th is wide enough to take in part of the neighbours' states, so its weight in the filled states can be too high.", "The f shell of Th is empty in the free atom, so its count is mixed in from other states, and its weight in the filled states depends much on the projection.", "r²SCAN puts the empty f levels of Th too low, so their share of the lowest empty states can be too high.", "These states are calculated without spin–orbit coupling, which would split Se 4p, Th 5f and Th 6d.", "The remaining notes are on the crystal's structure and ground state.", "r²SCAN+rVV10 puts Cu's and Ag's filled d levels too high, so such a compound's gap is typically 0.6 to 1.1 eV too narrow, and can close."], "structure": {"cell": {"a": 14.96, "b": 4.127, "c": 7.835, "beta": 109.89}, "sites": [["K", "4i", 0.1371, 0, 0.564], ["Cu", "4i", 0.3181, 0, 0.0091], ["Th", "2a", 0, 0, 0], ["Se", "4i", 0.2041, 0, 0.1825], ["Se", "4i", 0.4775, 0, 0.2447]], "relaxed_in": "r²SCAN+rVV10", "starting_structure": "a calculated one, made by putting other elements into a structure from the Materials Project or the Crystallography Open Database and relaxing it with the learned potential PET-OMat"}, "values": {"filled_shells": {"K 3p": {"electrons_per_atom": 6.0, "centre_eV": -14.45, "lower_mark_eV": -14.6, "upper_mark_eV": -14.2}, "Cu 3d": {"electrons_per_atom": 9.8, "centre_eV": -1.99, "lower_mark_eV": -3.5, "upper_mark_eV": -0.9}, "Th 6d": {"electrons_per_atom": 2.4, "centre_eV": null, "lower_mark_eV": null, "upper_mark_eV": -1.4}, "Th 5f": {"electrons_per_atom": 0.7, "centre_eV": -1.91, "lower_mark_eV": -3.8, "upper_mark_eV": -0.6}, "Se 4p": {"electrons_per_atom": 4.8, "centre_eV": -3.07, "lower_mark_eV": -4.6, "upper_mark_eV": -1.0}}, "shares_within_0.3_eV_of_the_valence_band_top_percent": {"Se 4p": 46, "Cu 3d": 46, "Th 6d": 3, "Th 5f": 2, "the rest": 2}, "shares_within_0.3_eV_of_the_conduction_band_bottom_percent": {"Th 6d": 71, "Se 4p": 11, "Th 5f": 6, "Cu 3d": 2, "the rest": 10}, "shares_of_the_highest_filled_state_percent": {"Se 4p": 51, "Cu 3d": 43, "Th 5f": 4, "the rest": 1}, "shares_of_the_lowest_empty_state_percent": {"Th 6d": 78, "Se 4p": 10, "Cu 3d": 1, "the rest": 11}}, "ground_state": {"method": "r²SCAN+rVV10", "program": "our DFT code", "energy_above_hull_meV_per_atom": 1, "magnetic_order": "none"}, "notes_on_the_results": {"notes": ["Part of Th 6d lies far down, among the s bands, which pull its lower mark down to −12.2 eV, and can pull its centre too, which comes out at −4.19 eV, so neither is given as a value.", "The highest energy at which K 3p holds most of the states is −14.32 eV, and the next band begins 0.55 eV above that."]}, "run_times": {"this_property": ["Our DFT code, r²SCAN+rVV10 single point with density of states (9 atoms, 196 k-points, 1,568-point k-mesh for the density of states): 51 s on 16 vCPUs (Intel Xeon)."]}}